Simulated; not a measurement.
{"formula": "ZrSnGe2O7", "space_group": "C2", "property": "orbital make-up of the electronic states", "method": {"name": "r²SCAN, with Löwdin's projections of the states", "program": "our DFT code", "known_error": "In our tests on 61 crystals, our DFT code and VASP agreed within 0.05 eV on a centre and 1 point on a share nine times in ten, but another choice of orbitals often changes a share by 10 to 60% of itself, and typically moves a centre by 0.1 eV, or by 0.3 for an early metal's d and 0.7 for a metal's p."}, "notes": ["Our DFT code projects the states on free atoms' orbitals, made orthogonal by Löwdin's method, and our own script averages over energy, so counts and shares are approximate.", "A shell's centre is the mean energy of the middle 80% of its filled states, over all its element's atoms, and its marks are the means around their 10% and 90% points. Its count includes its share of the bonds, so a formally empty shell has one too.", "What a shell has below the lowest energy that is counted, as in the 2s bands of N, O and F, is left out, so its count can be short.", "Energies are from the valence-band top, and states are counted down to −12 eV, or −17 for Sn 5s and Ge 4s. A shell may have gaps between its marks, so its centre is a mean and needn't be a level. Weight in a distant band can pull a mark far out, and the centre too.", "The shares of the highest filled and the lowest empty state are means over any states that are degenerate with them. Those within 0.3 eV can differ, since a flatter band nearby can outweigh that state.", "The rest of the states lies in shells that aren't named, such as most elements' outer s, or in no orbital, as between the atoms. Most metals' empty p shells aren't projected on, so their neighbours' counts and shares take in part of that weight.", "These states are calculated without spin–orbit coupling, which would split Sn 5p.", "The remaining notes are on the crystal's structure and ground state.", "The gap in r²SCAN is typically 20 to 30% too narrow, by our tests."], "structure": {"cell": {"a": 7.2, "b": 8.723, "c": 4.869, "beta": 100.3}, "sites": [["Zr", "2a", 0, 0, 0], ["Sn", "2a", 0, 0.4004, 0], ["Ge", "4c", 0.2196, 0.6837, 0.432], ["O", "2b", 0, 0.6179, 0.5], ["O", "4c", 0.1255, 0.1995, 0.2478], ["O", "4c", 0.1892, 0.849, 0.2248], ["O", "4c", 0.1984, 0.0336, 0.7517]], "relaxed_in": "r²SCAN", "starting_structure": "a calculated one from the Open Quantum Materials Database"}, "values": {"filled_shells": {"Zr 4d": {"electrons_per_atom": 1.7, "centre_eV": -4.54, "lower_mark_eV": -7.0, "upper_mark_eV": -2.3}, "Sn 5s": {"electrons_per_atom": 1.8, "centre_eV": -3.43, "lower_mark_eV": -7.6, "upper_mark_eV": -0.1}, "Sn 5p": {"electrons_per_atom": 0.9, "centre_eV": -4.04, "lower_mark_eV": -6.1, "upper_mark_eV": -1.4}, "Ge 4s": {"electrons_per_atom": 0.5, "centre_eV": -8.59, "lower_mark_eV": -9.5, "upper_mark_eV": -6.5}, "Ge 4p": {"electrons_per_atom": 1.0, "centre_eV": -5.47, "lower_mark_eV": -7.0, "upper_mark_eV": -3.7}, "O 2p": {"electrons_per_atom": 5.0, "centre_eV": -3.74, "lower_mark_eV": -6.8, "upper_mark_eV": -2.0}}, "shares_within_0.3_eV_of_the_valence_band_top_percent": {"O 2p": 47, "Sn 5s": 40, "Sn 5p": 4, "Zr 4d": 3, "Ge 4p": 1, "the rest": 4}, "shares_within_0.3_eV_of_the_conduction_band_bottom_percent": {"Zr 4d": 30, "Sn 5p": 24, "Ge 4s": 16, "O 2p": 12, "Ge 4p": 4, "Sn 5s": 1, "the rest": 14}, "shares_of_the_highest_filled_state_percent": {"O 2p": 52, "Sn 5s": 38, "Sn 5p": 5, "Zr 4d": 2, "Ge 4p": 1, "the rest": 3}, "shares_of_the_lowest_empty_state_percent": {"Zr 4d": 28, "Sn 5p": 27, "Ge 4s": 18, "O 2p": 8, "Ge 4p": 3, "the rest": 16}}, "ground_state": {"method": "r²SCAN", "program": "our DFT code", "energy_above_hull_meV_per_atom": 94, "magnetic_order": "none"}, "run_times": {"this_property": ["Our DFT code, r²SCAN single point with density of states (11 atoms, 150 k-points, 1,200-point k-mesh for the density of states): 36 s on 16 vCPUs (AMD EPYC)."]}}